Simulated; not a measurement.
{"material": "amorphous B₇₉H₂₁ at 2.134 g/cm³", "family": "covalent amorphous films", "design": {"base": "B", "second": "H", "second_percent": 21, "third": null, "third_percent": 0, "fourth": null, "fourth_percent": 0, "packing": 97}, "nominal_atomic_percent": {"B": 79.0, "H": 21.0}, "method": "Learned potentials (NEPs) cooled 6 melts of about 117 atoms (starting temperature 1900 to 2400 K) at 4.1 to 20 K/ps, at the design's density. Of several coolings of each, the amorphous one of lowest energy was annealed by the learned potential PET-MAD. The amorphous ones were 6 from NEP89. r²SCAN+rVV10 then relaxed each glass's atoms at 0 K. Springs hindered gas molecules from forming while it was hot, and where there is Si they also hinder any O from bonding to C or H. The density is an input. So fast a quench leaves far more dangling bonds than a real film has, and the composition may really crystallise or unmix. VASP then calculated the cells in r²SCAN+rVV10 at one k-point, without spin. A cell counts as relaxed if no force is over 0.15 eV/Å. A learned potential proposes how the ions follow a strain or a field, and directions in which it slides are pinned. That can leave one cell's modulus a fifth too high. The moduli are Voigt's averages, an upper bound. Neighbours are counted within 0.4 Å of the sum of their covalent radii but not across four-membered rings, and their means are over the atoms other than hydrogen. The mean bond length averages each kind of bond's median, and leaves out bonds to hydrogen. The formation energy is from the elements' crystals and molecules, whose runs had their own cutoff and k-meshes, with no correction. The electrons' responses are plain r²SCAN's. The spectrum is of independent electrons on a finer mesh, with the empty bands raised by HSE06's shift. The index is at 633 nm, from ε∞ in a finite field, with that spectrum's dispersion. A defect's absorption can pull a cell's index below √ε∞.", "check_against_measurements": {"summary": "Against measurements on deposited films, at their measured densities, this method's mean error, and its root-mean-square error in a change, were: Young's modulus 15% high and 31% (9 cases, and 4 with no value); index 31% high and 76% (10 cases, and 7 with no value); dielectric constant κ 4% low and 23% (13 cases, and 1 with no value). Over amorphous materials of all sorts, they were 1% high and 2% for 50 bond lengths, and 1% high and 13% for 53 coordination numbers. The index did no better than predicting no change. No formation energy or thermal conductivity was compared.", "properties": {"Young's modulus": {"bar": "missed, with an error in a change of 31%, against a bar of 22% and 143% for predicting no change", "least_change_taken_as_resolved": "37%"}, "dielectric constant κ": {"bar": "missed, with an error in a change of 23%, against a bar of 15% and 40% for predicting no change", "least_change_taken_as_resolved": "27%"}, "mean bond length": {"bar": "missed, with an error in a change of 2.7% among films, against a bar of 2% and 22% for predicting no change", "least_change_taken_as_resolved": "4%"}, "mean coordination number": {"bar": "missed, with an error in a change of 13% (15% among films), against a bar of 10% and 69% for predicting no change", "least_change_taken_as_resolved": "17%"}}, "failed": {"refractive index": "an error in a change of 76%, against a bar of 3.5% and 18% for predicting no change"}}, "caution": "Some of these results are doubtful; see the notes after them.", "density_g_per_cm3": {"mean": 2.134, "standard_error": 0.0, "cells": 6}, "youngs_modulus_gpa": {"mean": 286.288, "standard_error": 9.494, "cells": 4}, "mean_coordination": {"mean": 6.151, "standard_error": 0.05, "cells": 6}, "mean_bond_length_angstrom": {"mean": 1.769, "standard_error": 0.003, "cells": 6}, "formation_energy_ev_per_atom": {"mean": 0.114, "standard_error": 0.014, "cells": 6}, "pressure_gpa": {"mean": 7.7, "standard_error": 1.068, "cells": 6}, "reuss_lower_bound_on_youngs_modulus_gpa": 274.422, "neighbours": {"B": {"B": {"number": 5.827, "median_distance_angstrom": 1.769}, "H": {"number": 0.324, "median_distance_angstrom": 1.184}}, "H": {"B": {"number": 1.216, "median_distance_angstrom": 1.184}}}, "notes_on_the_results": {"known_limit": "A later test found that the cells of amorphous B₇₉H₂₁ at 2.134 g/cm³ (a packing of 97) have partly unmixed. On average, B is 98% of the atoms in a cell's richer half and 60% in the other, where a random mix would give about 85% and 73%. The means over the cells may therefore depend on their size, and needn't be a uniform film's. ", "remarks": ["Cell 1 gave no response to a field. The electrons didn't reach self-consistency.", "Cell 1 gave no elastic constants. The learned potential, which proposes the ions' moves, kept sliding into other minima.", "Cell 2 gave no response to a field. Its ε∞ was very uneven or far too large, as a level in the gap can make it, and is left out.", "Cell 3 gave no response to a field. Its ε∞ was very uneven or far too large, as a level in the gap can make it, and is left out.", "Cell 4 gave no response to a field. Its ε∞ was very uneven or far too large, as a level in the gap can make it, and is left out.", "Cell 5 gave no elastic constants. They came out unstable, which this method's noise can cause.", "HSE06's highest filled and lowest empty levels at Γ, which may be a defect's, lie 0.79, 1.23, 0.46, 0.60 eV apart in the cells. It puts the six levels on each side of the gap 0.56 eV further apart, on average, than r²SCAN does."]}, "run_times": ["melt and quenches on learned NEPs in LAMMPS, and an anneal on PET-MAD-S 1.6, 6 runs (116 to 118 atoms): 4,624 to 6,847 s each on 4 vCPUs (AMD EPYC, Intel Xeon).", "r²SCAN+rVV10 relaxation in VASP, 6 runs (116 to 118 atoms): 269 to 852 s each on 16 vCPUs (AMD EPYC, Intel Xeon).", "r²SCAN response to a field in VASP, with no result: 1,849 s on 16 vCPUs (AMD EPYC).", "r²SCAN+rVV10 elastic constants in VASP, with no result, 2 runs: 360 to 1,024 s each on 16 vCPUs (AMD EPYC, Intel Xeon).", "HSE06 levels in VASP, 4 runs (116 to 118 atoms): 44 to 57 s each on 16 vCPUs (AMD EPYC, Intel Xeon).", "r²SCAN optical spectrum in VASP, 4 runs (116 to 118 atoms): 133 to 246 s each on 16 vCPUs (AMD EPYC).", "r²SCAN response to a field in VASP, 3 runs (116 to 118 atoms): 540 to 994 s each on 16 vCPUs (AMD EPYC).", "r²SCAN+rVV10 force constants in VASP, 3 runs (116 to 118 atoms): 345 to 720 s each on 16 vCPUs (AMD EPYC, Intel Xeon).", "r²SCAN+rVV10 elastic constants in VASP, 4 runs (116 to 118 atoms): 666 to 948 s each on 16 vCPUs (AMD EPYC)."]}